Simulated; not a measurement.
{"formula": "Sr2ZnSn2OS6", "space_group": "P-42_1m", "property": "relaxed structure and ground state", "method": {"name": "vdW-DF2", "program": "VASP 6.6.1", "in_general": "The crystal is relaxed with density functional theory in VASP, a plane-wave PAW code, using vdW-DF2, a nonlocal van der Waals functional, with spin. DFT starts from a learned potential's guess (PET-MAD or PET-OMat) where that lies near the starting structure, and from the starting structure too where the guess goes far. A few collinear magnetic orders are tried wherever a moment survives, and the relaxation keeps the starting symmetry unless such an order lowers it. All this is at 0 K, for perfectly ordered crystals, without zero-point energy, spin–orbit coupling or a Hubbard U. VASP gives the energies, forces and stresses, and our own optimiser moves the atoms and the cell, with the stress corrected for the finite cutoff."}, "values": {"volume_Å3_per_atom": 26.85, "density_g_per_cm3": 3.54, "formation_energy_eV_per_atom": -1.357, "band_gap_eV": 1.53, "least_direct_gap_eV": 1.58, "magnetic_order": "none"}, "structure": {"cell": {"a": 9.934, "c": 6.531}, "sites": [["Sr", "4e", 0.156, 0.656, 0.4882], ["Zn", "2a", 0, 0, 0], ["Sn", "4e", 0.3666, 0.8666, 0.9316], ["O", "2c", 0, 0.5, 0.2144], ["S", "4e", 0.3662, 0.8662, 0.2988], ["S", "8f", 0.0636, 0.1638, 0.2519]], "relaxed_in": "vdW-DF2", "starting_structure": "a measured one from the Crystallography Open Database", "before_relaxation": {"space_group": "P-42_1m", "cell": {"a": 9.664, "c": 6.33}, "sites": [["Sr", "4e", 0.1571, 0.6571, 0.4916], ["Zn", "2a", 0, 0, 0], ["Sn", "4e", 0.3664, 0.8664, 0.9294], ["O", "2c", 0, 0.5, 0.2106], ["S", "4e", 0.366, 0.866, 0.296], ["S", "8f", 0.0637, 0.1642, 0.2521]]}}, "measured": ["The calculation began from the structure of COD 1566786 (Cheng et al., Chemical Science, 2022, doi:10.1039/D2SC00099G)."], "notes_on_the_results": {"notes": ["Relaxed Sr₂ZnSn₂OS₆: space group P-42_1m, 24 atoms in the primitive cell, 26.85 Å³ per atom, 3.54 g/cm³", "Neighbours: Sr has 1 O at 2.83 Å and 7 S (3 at 3.20, 2 at 3.22 and 2 at 3.26 Å). Zn has 4 S at 2.40 Å [ZnS₄ tetrahedron, angles 93 to 118°]. Sn has 1 O at 2.10 Å and 3 S (1 at 2.40 and 2 at 2.44 Å) [SnOS₃ tetrahedron, angles 97 to 119°]. O has 2 Sn at 2.10 Å (126° apart) and 2 Sr at 2.83 Å. S1 has 1 Sn at 2.40 Å and 3 Sr at 3.20 Å. S2 has 1 Zn at 2.40 Å, 1 Sn at 2.44 Å (Zn–S–Sn 107°) and 2 Sr at 3.22 and 3.26 Å. The shortest Sn–Sn distance is 3.75 Å, Zn–Sn 3.90 Å and Sr–Sn 3.98 Å.", "Formation energy: −1.357 eV per atom, from fcc Sr (space group Fm-3m), hcp Zn (space group P6_3/mmc), grey Sn (space group Fd-3m), O₂ molecules and orthorhombic S₈ (space group Fddd).", "Magnetism: no moments survive from a start with parallel spins.", "Band gap (vdW-DF2): 1.53 eV, indirect, from M to Γ. The least direct gap is 1.58 eV, at Γ."]}, "run_times": {"this_calculation": ["The learned potential PET-MAD, first guess at the structure, which DFT may not use (24 atoms): 14 s on 4 vCPUs (AMD EPYC).", "VASP, vdW-DF2 single point, 2 runs (24 atoms): 1.8 min (8 k-points, spin-polarised, light settings) and 7.3 min (45 k-points) on 32 vCPUs.", "The learned potential PET-OMat, finite-difference Hessian to precondition DFT's relaxation (24 atoms): 11 s on 4 vCPUs (AMD EPYC).", "VASP, vdW-DF2 relaxation (24 atoms, 8 k-points, 3 steps): 4.9 min on 32 vCPUs (Intel Xeon).", "VASP, vdW-DF2 single point with band energies (24 atoms, 16 k-points, bands at 50 k-points): 17 min on 32 vCPUs (AMD EPYC).", "Together these used 17 vCPU-hours."]}}